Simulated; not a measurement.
{"formula": "Ag3Ni2PtO6", "space_group": "C2/m", "property": "electric field gradients and quadrupole couplings", "method": {"name": "r²SCAN+U (U = 2.4 eV on Ni)", "program": "our DFT code", "known_error": "In our tests on 74 crystals, none a known magnet or with a U, 83 quadrupole couplings lay typically 10% from the measured ones, but small ones can be far off, and in four salts with nearly degenerate d orbitals Fe's Mössbauer splittings were mostly 1.6 to 3 times too large."}, "notes": ["The gradients are for atoms at rest. Vzz is the tensor's principal value of largest size. A coupling is the size of eQVzz/h, for the isotope's tabulated quadrupole moment Q (Stone, IAEA, INDC(NDS)-0833, 2021). A site's number counts its element's sites in the structure's order.", "Spin–orbit coupling is left out, which can move the gradients at and beside Pt. In our tests it moved some heavy elements' by next to nothing, and Bi's in Bi₂Se₃ by over half.", "The gradient at Ni is less sure than the known error says. In our repeats of gradients over 0.3 × 10²¹ V/m² that passed our other checks, our DFT code's and VASP's sizes differed by over a quarter at 17 of 48 sites of Ni and 12 of 44 of Ir, against 4% of all others.", "The gradients are those of the magnetic state, whose order, uneven filling of the orbitals or slight distortion can give a site a gradient or an asymmetry that the structure's symmetry forbids. Where it makes a site's atoms differ, the largest is given. An NQR line leaves out the hyperfine field of that order, which would split it.", "The remaining notes are on the crystal's structure and ground state.", "r²SCAN+U can choose the wrong magnetic order, or give one to a crystal that really has none."], "caution": "Some of these results are doubtful; see the notes after them.", "structure": {"cell": {"a": 5.262, "b": 9.103, "c": 6.412, "beta": 105.9}, "sites": [["Ag", "2a", 0, 0, 0], ["Ag", "4g", 0, 0.3372, 0], ["Ni", "4h", 0, 0.1669, 0.5], ["Pt", "2d", 0, 0.5, 0.5], ["O", "4i", 0.1164, 0, 0.336], ["O", "8j", 0.1092, 0.335, 0.3354]], "relaxed_in": "r²SCAN+U (U = 2.4 eV on Ni)", "starting_structure": "a guess, made by putting other elements into another crystal's structure, and relaxing or resizing it with learned potentials"}, "values": {"sites": {"Ag1": {"Vzz_1e21_V_per_m2": -17.0, "asymmetry": 0.06}, "Ag2": {"Vzz_1e21_V_per_m2": -17.2, "asymmetry": 0.05}, "Ni": {"Vzz_1e21_V_per_m2": 0.47, "asymmetry": 0.24, "isotope": "61Ni", "quadrupole_coupling_size_MHz": 1.82, "highest_NQR_line_MHz": 0.92}, "Pt": {"Vzz_1e21_V_per_m2": null}, "O1": {"Vzz_1e21_V_per_m2": 7.0, "asymmetry": 0.63, "Vzz_axis": "at 12° to its shortest bond (to Pt)", "isotope": "17O", "quadrupole_coupling_size_MHz": 4.33, "highest_NQR_line_MHz": 1.22}, "O2": {"Vzz_1e21_V_per_m2": 7.28, "asymmetry": 0.77, "Vzz_axis": "at 13° to its shortest bond (to Pt)", "isotope": "17O", "quadrupole_coupling_size_MHz": 4.5, "highest_NQR_line_MHz": 1.24}}}, "ground_state": {"method": "r²SCAN+U", "program": "our DFT code", "energy_above_hull_meV_per_atom": 0, "magnetic_order": "ferromagnetic"}, "notes_on_the_results": {"notes": ["In 10²¹ V/m², Vzz comes out as +3.65 (asymmetry 0.33) at Pt. That isn't given as a value, since it's what is left of large parts that cancel, on which our codes have disagreed.", "By Löwdin's projections, O1's p orbital along the axis of Vzz holds 1.56 electrons, and the two across it 1.74 each on average; O2's p orbital along the axis of Vzz holds 1.56 electrons, and the two across it 1.75 each on average. These counts move charge from anions to cations, so they compare only between sites with like neighbours, and to about 0.03 electron. In our tests an imbalance of under 0.2 electron followed the gradient poorly.", "At Ag1, Ag2 and Ni, a coarser mesh of k-points may change the gradient by up to a quarter, or by 0.04 × 10²¹ V/m² where it is small.", "The remaining notes are on the crystal's structure and ground state.", "The electrons with a U may settle in several states, and this is the lowest that a search found in this cell.", "The ground state's Fermi level lies about 0.5 eV below a gap of about 1.3 eV, with 1 hole between them for every 12 atoms.", "The crystal comes out as a metal with its U, which suits insulators: a U favours moments, and an order of charges or orbitals that would open a gap can be missed."]}, "run_times": {"this_property": ["Our DFT code, r²SCAN+U single point with electric field gradients, 2 runs (12 atoms, spin-polarised): 54 s (700 k-points) and 90 s (1,296 k-points) on 16 vCPUs (AMD EPYC).", "Our DFT code, r²SCAN+U single point (12 atoms, 700 k-points, spin-polarised): 63 s on 16 vCPUs (AMD EPYC).", "Together these used 55 vCPU-minutes."]}}